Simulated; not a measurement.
{"formula": "CaMgZn11", "space_group": "C2/m", "property": "relaxed structure and formation energy", "method": {"name": "r²SCAN", "program": "dft", "known_error": "On alloys and other crystals with few anions or none in our tests, it missed measured formation enthalpies by 0.05 eV per atom and volumes by 1.5% on average. Its competing phases and elements may have used any of our builds. Put on one zero, their energies agreed within 0.13 meV per atom in nine of ten, but about one magnetic run in fifty ended in another state."}, "notes": ["A learned potential took the relaxation's first steps, and DFT finished it. No distortion of lower symmetry was looked for, except any that an order of spins or orbitals brings, so the crystal may be unstable against one.", "The hull is built from a list of measured and predicted phases of these elements, in the same method. Most of those were relaxed by a learned potential and then loosely by DFT, which in a few left the potential's cell as it was.", "The states at the Fermi level are averaged over about 0.1 eV.", "A label such as Zn1 counts that element's sites, in the structure's order.", "The formation energy is relative to fcc Ca, hcp Mg and hcp Zn.", "Our list of phases has no other structure of this formula, so none was compared."], "values": {"formation_energy_eV_per_atom": -0.125, "energy_above_hull_meV_per_atom": 82, "cohesive_energy_eV_per_atom": 1.66, "band_gap_eV": 0.0, "states_at_fermi_level_per_eV_per_atom": 0.27, "unenhanced_sommerfeld_coefficient_mJ_per_K2_per_mol_of_atoms": 0.64, "density_g_per_cm3": 6.28, "volume_Å3_per_atom": 15.95, "magnetic_order": "none", "dimensions_of_bonding": 3, "is_polar": false, "nearest_neighbours_Å": {"Zn–Zn": 2.55, "Mg–Zn": 2.62, "Ca–Zn": 3.16}, "neighbours": {"Ca": "18 Zn at 3.16 to 3.44 Å and 2 Mg at 3.40 Å", "Mg": "10 Zn (2 at 2.62, 4 at 2.65 and 4 at 2.79 Å) and 2 Ca at 3.40 Å [icosahedron]", "Zn1": "8 Zn (4 at 2.59 and 4 at 2.76 Å), 2 Mg at 2.62 Å and 2 Ca at 3.44 Å [icosahedron]", "Zn2": "10 Zn at 2.55 to 2.76 Å and 2 Ca at 3.39 Å [icosahedron]", "Zn3": "9 Zn at 2.55 to 2.98 Å, 1 Mg at 2.65 Å and 2 Ca at 3.26 and 3.29 Å [distorted icosahedron]", "Zn4": "11 Zn at 2.57 to 3.17 Å, 1 Mg at 2.79 Å and 1 Ca at 3.16 Å"}, "lowest_mixture_of_other_formulas": [{"formula": "Ca4Zn51", "space_group": "R-3", "share_of_atoms": 0.546, "formation_energy_eV_per_atom": -0.196, "structure_is_from": "the Materials Project"}, {"formula": "CaMg2Zn9", "space_group": "R-3m", "share_of_atoms": 0.447, "formation_energy_eV_per_atom": -0.221, "structure_is_from": "Alexandria"}, {"formula": "MgZn2", "space_group": "P6_3/mmc", "share_of_atoms": 0.007, "formation_energy_eV_per_atom": -0.165, "structure_is_from": "the Materials Project"}], "energy_above_that_mixture_meV_per_atom": 82}, "structure": {"cell": {"a": 5.242, "b": 12.522, "c": 6.808, "beta": 111.91}, "sites": [["Ca", "2a", 0, 0, 0], ["Mg", "2c", 0, 0, 0.5], ["Zn", "2d", 0, 0.5, 0.5], ["Zn", "4e", 0.25, 0.25, 0], ["Zn", "8j", 0.1008, 0.388, 0.2171], ["Zn", "8j", 0.1849, 0.1802, 0.351]], "relaxed_in": "r²SCAN", "before_relaxation": {"source": "a calculated one from the Alexandria database", "space_group": "C2/m", "cell": {"a": 5.395, "b": 12.623, "c": 6.921, "beta": 112.65}, "sites": [["Ca", "2a", 0, 0, 0], ["Mg", "2c", 0, 0, 0.5], ["Zn", "2d", 0, 0.5, 0.5], ["Zn", "4e", 0.25, 0.25, 0], ["Zn", "8j", 0.0993, 0.3898, 0.2139], ["Zn", "8j", 0.1924, 0.1802, 0.351]]}}, "notes_on_the_results": {"notes": ["No lower state came from starting with parallel spins."]}, "run_times": {"relaxation_and_ground_state": ["The learned potential PET-MAD, first guess at the structure, which DFT may not use (13 atoms): 12 s on 4 vCPUs (Intel Xeon).", "r²SCAN single point, 2 runs (13 atoms): 20 s (192 k-points, light settings) and 24 s (48 k-points, spin-polarised) on 4 vCPUs (AMD EPYC).", "r²SCAN single point, 3 runs (13 atoms): from 12 s (192 k-points, spin-polarised, light settings) to 14 s (450 k-points) on 16 vCPUs (AMD EPYC), summing to 38 s.", "r²SCAN relaxation, 2 runs (13 atoms): 29 s (240 k-points, 10 steps) and 32 s (450 k-points, 6 steps) on 16 vCPUs (AMD EPYC).", "r²SCAN single point with band energies (13 atoms, 240 k-points, bands at 338 k-points): 23 s on 16 vCPUs (AMD EPYC).", "Together these used 36 vCPU-minutes."]}}